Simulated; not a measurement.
{"formula": "Ca5Zn2Sn5", "space_group": "Immm", "property": "orbital make-up of the electronic states", "method": {"name": "r²SCAN, with Löwdin's projections of the states", "program": "our DFT code", "known_error": "In our tests on 61 crystals, our DFT code and VASP agreed within 0.05 eV on a centre and 1 point on a share nine times in ten, but another choice of orbitals often changes a share by 10 to 60% of itself, and typically moves a centre by 0.1 eV, or by 0.3 for an early metal's d and 0.7 for a metal's p."}, "notes": ["Our DFT code projects the states on free atoms' orbitals, made orthogonal by Löwdin's method, and our own script averages over energy, so counts and shares are approximate.", "A shell's centre is the mean energy of the middle 80% of its filled states, over all its element's atoms, and its marks are the means around their 10% and 90% points. Its count includes its share of the bonds, so a formally empty shell has one too.", "In our tests against measurement (in arXiv:1505.05245 and arXiv:2007.11150), r²SCAN put the d states of Zn and Cd 1.6 to 3.2 eV too high.", "Energies are from the Fermi level, and states are counted down to −17 eV. A shell may have gaps between its marks, so its centre is a mean and needn't be a level. Weight in a distant band can pull a mark far out, and the centre too.", "Densities of states are of both spins, and are converged to about 5%, except beside narrow peaks and in dips. Those at the Fermi level are averaged over about 0.1 eV, so beside a steep edge they take in its tail.", "The rest of the states lies in shells that aren't named, such as most elements' outer s, or in no orbital, as between the atoms. Most metals' empty p shells aren't projected on, so their neighbours' counts and shares take in part of that weight.", "The empty d shell of Ca is projected on for the shares, and not for the counts.", "The d shell of Ca is wide enough to take in part of the neighbours' states, so its weight at the Fermi level can be too high.", "These states are calculated without spin–orbit coupling, which would split Sn 5p."], "structure": {"cell": {"a": 4.689, "b": 10.023, "c": 13.638}, "sites": [["Ca", "2a", 0, 0, 0], ["Ca", "8l", 0, 0.308, 0.143], ["Zn", "4j", 0.5, 0, 0.1532], ["Sn", "2c", 0.5, 0.5, 0], ["Sn", "4h", 0, 0.3043, 0.5], ["Sn", "4i", 0, 0, 0.2584]], "relaxed_in": "r²SCAN", "starting_structure": "a calculated one from the Alexandria database"}, "values": {"filled_shells": {"Zn 3d": {"electrons_per_atom": 10.0, "centre_eV": -7.54, "lower_mark_eV": -7.9, "upper_mark_eV": -7.2}, "Sn 5s": {"electrons_per_atom": 1.7, "centre_eV": -7.23, "lower_mark_eV": -8.9, "upper_mark_eV": -3.3}, "Sn 5p": {"electrons_per_atom": 3.8, "centre_eV": -2.03, "lower_mark_eV": -5.0, "upper_mark_eV": -0.6}}, "states_at_the_fermi_level_per_eV_per_atom": 0.25, "mean_states_per_eV_per_atom_in_ranges_from_the_fermi_level": {"−1.5 to 0 eV": 0.53, "−0.3 to 0 eV": 0.27, "0 to 0.3 eV": 0.23, "0 to 1.5 eV": 0.36}, "shares_at_the_fermi_level_percent": {"Sn 5p": 56, "Ca 3d": 27, "Sn 5s": 8, "Zn 3d": 1, "the rest": 8}, "states_at_the_fermi_level_per_eV_per_atom_of_its_element": {"Ca 3d": 0.16, "Zn 3d": 0.007, "Sn 5s": 0.048, "Sn 5p": 0.33}}, "ground_state": {"method": "r²SCAN", "program": "our DFT code", "energy_above_hull_meV_per_atom": 63, "magnetic_order": "none"}, "notes_on_the_results": {"notes": ["Within 1.5 eV of the Fermi level the density of states, per eV and atom and averaged over about 0.1 eV, is highest (0.79) at +1.45 eV. Within 1.5 eV of the Fermi level it is lowest (0.19) at +0.70 eV.", "The remaining notes are on the crystal's structure and ground state.", "The crystal's relaxation began in space group C2/m with 12 atoms in the primitive cell, and ended within 0.03 Å of the higher symmetry of space group Immm."]}, "run_times": {"this_property": ["Our DFT code, r²SCAN single point with density of states, 2 runs (12 atoms, 9×9×9 k-mesh, 16×16×16 k-mesh for the density of states): 2.9 to 3.2 min each on 16 vCPUs (AMD EPYC).", "Of these, the runs added for the analysis of the shells (methods run: r²SCAN) used 52 vCPU-minutes.", "Of these, the runs added for the analysis of the Fermi level (methods run: r²SCAN) used 46 vCPU-minutes.", "A calculation may also rest on runs that weren't added for it."]}}